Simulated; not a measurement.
{"formula": "RbMo3Te3", "space_group": "P6_3/m", "property": "relaxed structure and formation energy", "method": {"name": "r²SCAN+rVV10", "program": "dft"}, "notes": ["A learned potential took the relaxation's first steps, and DFT finished it. No distortion of lower symmetry was looked for, except any that an order of spins or orbitals brings, so the crystal may be unstable against one.", "The values with spin–orbit coupling rest on a further run, with no atom moved. All the others leave it out.", "The hull is built from a list of measured and predicted phases of these elements, in the same method. Most of those were relaxed by a learned potential and then loosely by DFT, which in a few left the potential's cell as it was.", "In our tests the cohesive energies of 22 transition metals missed by 0.4 eV per atom on average, and a compound carries its elements' errors in proportion.", "The formation energy is relative to bcc Rb, bcc Mo and trigonal Te.", "Our list of phases has no other structure of this formula, so none was compared."], "caution": "Some of these results are doubtful; see the notes after them.", "structure": {"cell": {"a": 9.854, "c": 4.59}, "sites": [["Rb", "2c", "1/3", "2/3", 0.25], ["Mo", "6h", 0.0264, 0.166, 0.25], ["Te", "6h", 0.3552, 0.299, 0.25]], "relaxed_in": "r²SCAN+rVV10", "before_relaxation": {"source": "a calculated one from the Materials Project", "space_group": "P6_3/m", "cell": {"a": 10.043, "c": 4.607}, "sites": [["Rb", "2c", "1/3", "2/3", 0.25], ["Mo", "6h", 0.0241, 0.1626, 0.25], ["Te", "6h", 0.3478, 0.2965, 0.25]]}}, "values": {"formation_energy_eV_per_atom": -0.586, "energy_above_hull_meV_per_atom": 0, "cohesive_energy_eV_per_atom": 4.35, "band_gap_eV": 0.0, "states_at_fermi_level_per_eV_per_atom": 0.12, "unenhanced_sommerfeld_coefficient_mJ_per_K2_per_mol_of_atoms": 0.29, "density_g_per_cm3": 6.51, "volume_Å3_per_atom": 27.57, "magnetic_order": "none", "formation_energy_with_spin_orbit_eV_per_atom": -0.578, "band_gap_with_spin_orbit_eV": 0.0, "states_at_fermi_level_with_spin_orbit_per_eV_per_atom": 0.12, "dimensions_of_bonding": 3, "is_polar": false, "nearest_neighbours_Å": {"Mo–Mo": 2.64, "Mo–Te": 2.82, "Rb–Te": 3.71}, "neighbours": {"Rb": "9 Te (6 at 3.71 and 3 at 3.74 Å)", "Mo": "6 Mo (2 at 2.64 and 4 at 2.75 Å) and 4 Te (1 at 2.82, 1 at 2.83 and 2 at 2.88 Å)", "Te": "4 Mo (1 at 2.82, 1 at 2.83 and 2 at 2.88 Å) and 3 Rb (2 at 3.71 and 1 at 3.74 Å)"}, "lowest_mixture_of_other_formulas": [{"formula": "Rb3Mo15Te17", "space_group": "P6_3/m", "share_of_atoms": 0.789, "formation_energy_eV_per_atom": -0.468, "structure_is_by_analogy": true}, {"formula": "Rb5Te3", "space_group": "I4/m", "share_of_atoms": 0.12, "formation_energy_eV_per_atom": -1.175, "structure_is_by_analogy": true}, {"formula": "Mo", "share_of_atoms": 0.09}], "energy_above_that_mixture_meV_per_atom": -75}, "notes_on_the_results": {"notes": ["The states at the Fermi level are averaged over about 0.1 eV. Its bands overlap so little that this average may be what gives it most of them, so they and the Sommerfeld coefficient are only rough.", "Through its 4 Te, Mo shares edges with 4 Mo, and corners with 4 Mo (Mo–Te–Mo 56 to 106°). That count leaves out Rb.", "The relaxed crystal is itself among the listed phases, one from the Materials Project, and the Materials Project or the COD lists a sample in its space group.", "No lower state came from starting with parallel spins.", "It has no gap, as the valence and conduction bands overlap, by at least 0.04 eV.", "With spin–orbit coupling it has no gap, as the valence and conduction bands overlap by at least 0.03 eV. Without it there is none, as they overlap by at least 0.04 eV. The two overlaps come from different k-points, so a change in them needn't all be the coupling's.", "Its bands, in r²SCAN+rVV10, touch or overlap only slightly, and that functional can close a real gap."], "on_the_method": {"known_error": "On compounds with a large volume per atom in our tests, it missed measured formation enthalpies by 0.06 eV per atom and volumes by 1.7% on average. Its competing phases and elements may have used any of our builds. Put on one zero, their energies agreed within 0.13 meV per atom in nine of ten, but about one magnetic run in fifty ended in another state."}}, "run_times": {"relaxation_and_ground_state": ["r²SCAN+rVV10 single point, 3 runs (14 atoms): from 12 s (128 k-points, light settings) to 18 s (45 k-points, spin-polarised) on 4 vCPUs (AMD EPYC), summing to 44 s.", "r²SCAN+rVV10 single point, 3 runs (14 atoms): from 8 s (275 k-points) to 14 s (128 k-points, spin-polarised, light settings) on 16 vCPUs (AMD EPYC), summing to 31 s.", "r²SCAN+rVV10 relaxation (14 atoms, 63 k-points, 5 steps): 12 s on 16 vCPUs (AMD EPYC).", "r²SCAN+rVV10 single point with band energies, 3 runs (14 atoms, 112 k-points): from 8 s (bands at 23 k-points) to 23 s (bands at 243 k-points) on 16 vCPUs (AMD EPYC), summing to 43 s.", "r²SCAN+rVV10 single point with density of states (14 atoms, 63 k-points, 504-point k-mesh for the density of states): 12 s on 16 vCPUs (AMD EPYC).", "r²SCAN+rVV10+SOC single point with density of states (14 atoms, 63 k-points, 504-point k-mesh for the density of states): 33 s on 16 vCPUs (AMD EPYC).", "r²SCAN+rVV10+SOC single point with band energies (14 atoms, 63 k-points, bands at 10 k-points): 30 s on 16 vCPUs (AMD EPYC).", "Together these used 46 vCPU-minutes."]}}